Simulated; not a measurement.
{"formula": "BSe", "space_group": "Fmm2", "property": "relaxed structure and formation energy", "method": {"name": "r²SCAN+rVV10", "program": "dft", "known_error": "On layered crystals in our tests, it missed measured formation enthalpies by 0.08 eV per atom and volumes by 1.9% on average. Its competing phases and elements may have used any of our builds. Put on one zero, their energies agreed within 0.13 meV per atom in nine of ten, but about one magnetic run in fifty ended in another state."}, "notes": ["A learned potential took the relaxation's first steps, and DFT finished it. No distortion of lower symmetry was looked for, except any that an order of spins or orbitals brings, so the crystal may be unstable against one.", "The hull is built from a list of measured and predicted phases of these elements, in the same method. Most of those were relaxed by a learned potential and then loosely by DFT, which in a few left the potential's cell as it was.", "The gap in r²SCAN+rVV10 is typically 20 to 30% too narrow, by our tests."], "caution": "Some of these results are doubtful; see the notes after them.", "structure": {"cell": {"a": 3.239, "b": 14.529, "c": 5.601}, "sites": [["B", "8c", 0, 0.0588, 0], ["Se", "8c", 0, 0.1233, 0.3335]], "relaxed_in": "r²SCAN+rVV10", "before_relaxation": {"source": "a calculated one from the Alexandria database", "space_group": "Fmm2", "cell": {"a": 3.257, "b": 16.323, "c": 5.641}, "sites": [["B", "8c", 0, 0.0524, 0], ["Se", "8c", 0, 0.1104, 0.3334]]}}, "values": {"formation_energy_eV_per_atom": -0.205, "energy_above_hull_meV_per_atom": 33, "cohesive_energy_eV_per_atom": 4.71, "band_gap_eV": 2.09, "gap_is_direct": false, "least_direct_gap_eV": 3.26, "density_g_per_cm3": 4.52, "volume_Å3_per_atom": 16.48, "magnetic_order": "none", "dimensions_of_bonding": 2, "is_polar": true, "nearest_neighbours_Å": {"B–B": 1.71, "B–Se": 2.09}, "neighbours": {"B": "1 B at 1.71 Å and 3 Se at 2.09 Å", "Se": "3 B at 2.09 Å"}, "lowest_mixture_of_other_formulas": [{"formula": "BSe2", "space_group": "P2_1/c", "share_of_atoms": 0.545, "formation_energy_eV_per_atom": -0.17, "structure_is_from": "the Materials Project"}, {"formula": "B7Se3", "space_group": "C2/m", "share_of_atoms": 0.455, "formation_energy_eV_per_atom": -0.203, "structure_is_from": "our own calculations"}], "energy_above_that_mixture_meV_per_atom": -21}, "notes_on_the_results": {"notes": ["In a separate calculation of its elastic constants at 0 K, a strain lowered the structure's energy, so it came out mechanically unstable. These values are for it undistorted.", "Through its 3 Se, B shares corners with 6 B (B–Se–B 101 to 102°).", "The strongest bonds, judged by their lengths, form layers, and the shortest contact between those is Se–Se at 4.02 Å.", "The formation energy is relative to α-rhombohedral B and trigonal Se.", "The crystal lies 33 meV per atom above another structure of this formula, one from our own calculations in space group C2/m. That structure has a formation energy of −0.238 eV per atom and 16.6 Å³ per atom, and is listed with 12 atoms in its primitive cell. On its own mesh of k-points, that structure's gap is 2.4 eV in r²SCAN+rVV10.", "No moments survive from a start with parallel spins.", "The band gap is indirect, from the zone-boundary point k = (0, 1, 0) to a point near k = (0, 0, 0.65). The least direct gap lies at a point near k = (0, 1, 0.27). Here k is in the reciprocal axes of the conventional cell."]}, "run_times": {"relaxation_and_ground_state": ["The learned potential PET-MAD, first guess at the structure, which DFT may not use (4 atoms): 12 s on 4 vCPUs (AMD EPYC).", "r²SCAN+rVV10 single point (4 atoms, 120 k-points, spin-polarised): 6 s on 4 vCPUs (AMD EPYC).", "r²SCAN+rVV10 relaxation, 2 runs (4 atoms): 13 s (120 k-points, 8 steps) and 13 s (576 k-points, 3 steps) on 4 vCPUs (AMD EPYC).", "r²SCAN+rVV10 single point with band energies, 4 runs (4 atoms, 147 k-points): from 5 s (bands at 15 k-points) to 9 s (bands at 158 k-points) on 4 vCPUs (AMD EPYC), summing to 27 s.", "Together these used 4.7 vCPU-minutes."]}}